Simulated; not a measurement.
{"material": "amorphous Ge₄₀Si₂₇Se₃₃", "nominal_atomic_percent": {"Ge": 40.0, "Se": 33.0, "Si": 27.0}, "how_its_cells_were_made": "A learned potential (a NEP) cooled 6 melts of about 100 atoms (starting temperature 1200 K) at 0.7 K/ps, under 0.3 GPa, and another, PET-MAD, annealed them. VASP, in r²SCAN+rVV10 without spin, then relaxed each glass's atoms and volume at 0 K. The melts were cooled under a load, which was chosen to bring six trial glasses near their measured densities. So fast a quench leaves more disorder than a real glass has, and the composition may really crystallise or unmix.", "cell": "Number 1 of 6. One cell's values scatter about the glass's.", "atoms_in_the_cell": {"Ge": 40, "Se": 33, "Si": 27}, "structure": {"method": "A learned potential's quench, last relaxed in r²SCAN+rVV10 by our DFT code.", "cubic_cell_side_angstrom": 13.435, "positions_angstrom": {"Ge": [[8.21, 0.25, 9.78], [11.37, 2.94, 8.9], [4.42, 7.89, 1.8], [12.57, 4.91, 3.59], [6.32, 0.2, 11.37], [1.85, 0.92, 11.64], [8.63, 1.38, 4.24], [6.34, 9.94, 0.06], [8.82, 11.53, 8.84], [11.15, 8.36, 9.03], [3.75, 9.58, 0.06], [4.99, 3.52, 0.07], [12.72, 11.67, 13.16], [8.3, 11.47, 6.4], [3.29, 9.01, 4.45], [8.28, 5.79, 9.6], [4.65, 10.3, 11.26], [10.22, 4.56, 10.45], [11.57, 6.69, 10.91], [11.15, 12.73, 1.42], [12.35, 12.23, 10.72], [0.95, 5.18, 7.75], [9.49, 1.46, 7.99], [11.67, 1.15, 10.62], [8.76, 3.25, 12.06], [5.39, 12.33, 4.02], [7.12, 5.28, 1.83], [6.32, 2.72, 11.61], [5.38, 6.01, 0.22], [11.13, 10.82, 9.15], [11.16, 4.61, 1.41], [8.95, 13.36, 0.51], [5.66, 1.84, 1.72], [10.49, 7.03, 1.38], [8.88, 3.75, 1.05], [12.17, 7.83, 6.87], [6.82, 12.32, 0.03], [12.36, 4.16, 12.69], [9.54, 0.91, 11.75], [9.93, 10.6, 4.75]], "Se": [[1.29, 8.19, 9.85], [1.41, 12.9, 0.4], [12.11, 5.43, 7.18], [2.1, 11.0, 3.27], [1.59, 0.8, 4.2], [11.72, 12.12, 3.87], [2.71, 2.99, 12.85], [4.16, 7.05, 8.41], [1.28, 4.3, 2.55], [11.89, 1.51, 2.12], [9.79, 4.89, 5.01], [1.19, 11.67, 10.05], [7.55, 6.66, 11.84], [8.89, 10.81, 2.59], [4.75, 2.6, 3.78], [13.19, 9.34, 13.26], [1.21, 4.32, 9.93], [5.62, 10.14, 8.21], [2.08, 3.94, 6.06], [5.94, 1.12, 7.02], [1.31, 1.19, 8.11], [4.15, 12.71, 10.91], [4.84, 5.94, 4.91], [9.71, 9.92, 12.14], [12.16, 7.82, 3.07], [1.66, 6.55, 12.95], [0.98, 8.52, 6.2], [12.95, 1.74, 12.59], [12.05, 2.28, 5.73], [4.95, 3.77, 9.93], [2.4, 7.4, 2.9], [12.27, 11.84, 7.19], [2.85, 11.62, 6.85]], "Si": [[5.76, 6.12, 7.0], [0.92, 1.98, 6.03], [8.91, 6.99, 4.71], [3.05, 12.55, 4.77], [7.14, 9.31, 2.36], [7.58, 8.96, 11.67], [7.54, 9.6, 9.39], [5.13, 12.95, 1.67], [6.7, 9.68, 6.15], [11.03, 0.95, 4.16], [7.6, 2.74, 7.36], [3.2, 11.61, 1.24], [6.22, 4.35, 3.9], [1.07, 4.47, 0.32], [7.97, 3.51, 5.2], [6.56, 4.49, 8.5], [7.59, 7.57, 6.53], [8.11, 1.66, 1.92], [8.29, 7.25, 2.46], [5.58, 9.9, 4.05], [0.54, 6.27, 10.95], [11.16, 8.24, 12.79], [10.84, 8.32, 4.89], [8.8, 7.83, 8.51], [0.93, 12.38, 7.91], [7.12, 13.35, 5.44], [1.97, 7.31, 7.86]]}}, "density": {"method": "The volume that VASP's r²SCAN+rVV10 gave after the learned potential's quench.", "known_error": "It was about 4% under the measured density in 32 chalcogenide glasses and films.", "g_per_cm3": 4.29}, "thermal_conductivity": {"method": "Calculated by the harmonic theory of Allen and Feldman, in r²SCAN+rVV10 without spin, by our plane-wave PAW DFT code. That relaxed the cell's atoms again at its volume, to 0.003 eV/Å, and found its force constants by perturbation theory, at 300 eV and Γ. They were interpolated to 4×4×4 wavevectors. The long-ranged forces of the Born charges are left out in this cell, and the levels there are smeared by 0.05 eV. A mode's diffusivity sums its couplings to the others by the heat flux, and we gave that sum's delta function a Gaussian's standard deviation of 0.56 meV, which is four spacings of the lower half of the modes. The modes have Bose–Einstein statistics, and the structure is frozen at every temperature. Anharmonicity, the long free paths of sound waves, any electrons' heat and a film's interfaces are left out.", "known_error": "It usually reads low, and it failed its check on changes. For about 35 chalcogenide glasses and films at room temperature, it gave a median of about 0.75 of the measured value, and 0.6 to 1.15 for eight in ten. Most bulk selenides read about 0.7, as did Ge₂Sb₂Te₅, the best-measured film, while one laboratory's films and two Te-rich glasses mostly read high. It followed the changes among bulk Ge–Ga–Se glasses, but among like tellurides it did worse than assuming none. Other temperatures are unchecked, and many such glasses soften or crystallise below 600 K.", "at_300_k_w_per_m_k": 0.26, "along_x_y_and_z_at_300_k_w_per_m_k": [0.228, 0.281, 0.272], "by_temperature_w_per_m_k": {"100 K": 0.22, "150 K": 0.242, "200 K": 0.252, "250 K": 0.257, "300 K": 0.26, "400 K": 0.263, "500 K": 0.265, "600 K": 0.266}, "notes_on_the_results": {"cautions": ["Its response to a field was very uneven, or off by over 10% by the program's estimate, so it was run again without the field."]}}, "run_times": ["r²SCAN+rVV10 relaxation, perturbation theory with a field and Allen–Feldman sums in our DFT code (100 atoms): 754 s on 16 vCPUs (AMD EPYC).", "r²SCAN+rVV10 relaxation, perturbation theory and Allen–Feldman sums in our DFT code (100 atoms): 679 s on 16 vCPUs (AMD EPYC)."]}